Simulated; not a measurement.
{"formula": "TiS2", "space_group": "P-3m1", "property": "point defect", "of": {"defect": "Cr on Ti's site"}, "method": {"name": "r²SCAN+rVV10 supercell at one k-point, searched from several starting structures in PBEsol, corrected for its size, and set against HSE06's band edges", "program": "VASP 6.6.1, with our DFT code for the band edges and the permittivity, and pydefect 0.10.1 for the correction", "known_error": "Twenty-nine levels of Ti to Cu, nearly all in tetrahedral semiconductors, were 0.2 eV from measured ones on average, but both in gaps of over 3.5 eV were 0.8 too high; formation energies were 0.5 eV off for Schottky and Frenkel pairs, nearly all in halides, and a like calculation of neutral oxygen vacancies was 0.8 eV off."}, "notes": ["Charges from +2 to −4 were calculated, in a supercell of 54 atoms whose images lie 10.2 Å apart. There, at one mean-value k-point, away from Γ, VASP relaxed 34 defect structures with PBEsol, and then, with r²SCAN+rVV10, the best at each charge that the defect held. A relaxation stops, often at its first step in the second functional, once it is predicted to gain under 4 meV more in the first or 8 meV in the second, and that gain is counted. One that runs out of steps may have up to 50 meV left. The size correction (after Kumagai and Oba) uses a static permittivity of 9 to 163 by axis.", "Where Cr has a partly filled d or f shell, its levels are less sure, since r²SCAN misplaces such a shell.", "Only the nearest neighbours are listed, so longer bonds may be left out."], "caution": "Some of these results are doubtful; see the notes after them.", "values": {"host_band_gap_eV": 0.62, "stable_charges": [0, -1], "further_charges_may_be_stable": true, "transition_levels": [{"charges": "0/-1", "above_valence_band_eV": null, "below_conduction_band_eV": null}], "formation_energy_with_fermi_level_at_valence_band_top_eV": {"0": null, "-1": 0.41}, "formation_energy_with_fermi_level_in_mid_gap_eV": 0.1, "growth_for_these_energies": {"favours_the_defect": "most", "chemical_potentials_from_elements_at_0_K_eV": {"Cr": -2.5, "Ti": -4.35}, "in_equilibrium_with": ["solid TiS₃ from the Materials Project", "solid Cr₂S₃ from the Materials Project"]}, "unpaired_electrons": {"-1": 3}}, "structure": {"cell": {"a": 3.411, "c": 5.74}, "sites": [["Ti", "1a", 0, 0, 0], ["S", "2d", "1/3", "2/3", 0.2448]], "relaxed_in": "r²SCAN+rVV10", "starting_structure": "a measured one from the Crystallography Open Database"}, "ground_state": {"method": "r²SCAN+rVV10", "program": "our DFT code", "energy_above_hull_meV_per_atom": 0, "magnetic_order": "none"}, "notes_on_the_results": {"notes": ["Aligned by the mean electrostatic potential, HSE06's valence-band top lies 0.19 eV below r²SCAN+rVV10's, and its conduction-band bottom 0.31 eV above r²SCAN+rVV10's, whose gap is 0.12 eV with the supercell's settings. Unless it is said below, a deep level stays put while those edges move, so its depth changes by that edge's shift.", "The level (0/−1) isn't given: a further hole may well be held like the one before it, but this method can't show how deeply. It isn't known whether the defect can turn positive.", "At a charge of −1, with three unpaired electrons and 89% of the atoms' spin on one Cr, it has 6 S at 2.41 Å, where Ti had 6 S at 2.42 Å.", "These further numbers aren't settled. By r²SCAN+rVV10's own states, at +2, +1, 0, −1 and −2, (0/−1) lies 0.33 eV inside the valence band. A carrier in a wide orbital is counted from its band edge there, and moves with it from r²SCAN to HSE06. The energy of so spread a hole depends on the cell. At its one k-point, the perfect crystal's highest filled level lies 0.41 eV below the valence-band top.", "These numbers aren't settled, and are only for information. With the Fermi level at the valence-band top, the formation energy came out at 0.41 eV or less at a charge of 0 and 3.02 eV at −2. A bound isn't a run's energy, but that of the next charge with a weakly bound carrier added.", "With the Fermi level at the valence-band top, the formation energy is 1.76 eV at a charge of +2 and 1.00 eV at +1. By these runs those charges are never stable, and in a larger cell the defect may not keep them.", "With the Fermi level less than 0.21 eV below the conduction-band bottom its energy is below zero, so it would form until it had pushed the Fermi level back.", "The remaining notes are on the crystal's structure and ground state.", "In r²SCAN+rVV10, a gap as narrow as this crystal's is often half the real one, or less."]}, "run_times": {"this_property": ["Our DFT code, r²SCAN single point, 2 runs (3 atoms): 4 s (196 k-points) and 5 s (847 k-points) on 4 vCPUs (AMD EPYC).", "Our DFT code, r²SCAN single point with band energies, 4 runs (3 atoms): from 4 s (450 k-points, bands at 6 k-points) to 6 s (450 k-points, bands at 232 k-points) on 4 vCPUs (AMD EPYC), summing to 20 s.", "Our DFT code, HSE06 single point with band energies (3 atoms, 288 k-points, bands at 3 k-points): 19 s on 16 vCPUs (AMD EPYC).", "Our DFT code, HSE06 single point (3 atoms, 288 k-points): 8 s on 16 vCPUs (AMD EPYC).", "Our DFT code, r²SCAN DFPT Γ-point phonons, permittivity and Born charges with their ground state (3 atoms, 847 k-points, 1,372-point k-mesh for the density and further k-points of its own for the field's response): 27 s on 16 vCPUs (AMD EPYC).", "pydefect, finite-size charge corrections, 32 runs: 2 to 4 s each on 4 vCPUs, summing to 1.8 min.", "Its runs, timed or not, include those on the perfect crystal, and any on an element, but not those behind its hull of competing phases."]}}